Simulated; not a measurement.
{"formula": "Ca2Co3Rh2B4", "space_group": "Fmmm", "property": "Bader charges", "method": {"name": "r²SCAN, with Bader's analysis of the density", "program": "our DFT code", "known_error": "In our tests on over 100 crystals, our DFT code's and VASP's mean charges of an element differed by 0.01 e in the median, and by about 0.3 e at most, in perchlorates, where our DFT code's match a calculation with all the electrons."}, "notes": ["A Bader charge is not an oxidation state: in a salt it's usually smaller, and in an alloy it also counts how the atoms share the space.", "Our own script averages the atoms' charges, and gives any maximum of the density on a bond between two like atoms of a non-metal or metalloid to those atoms.", "Electrons between the atoms, as in an electride, count as an atom's unless the density has a maximum there.", "The remaining notes are on the crystal's structure and ground state.", "r²SCAN puts the magnetic metals Cr, Fe and Co too low in energy beside many of their compounds, so one that has been made can seem unstable, most of all where that element is among its competing phases."], "values": {"mean_charges_e": {"Ca": 1.38, "Co": -0.14, "Rh": -0.43, "B": -0.37}, "mean_basin_volumes_Å3": {"Ca": 12.0, "Co": 12.3, "Rh": 16.1, "B": 9.7}}, "structure": {"cell": {"a": 5.252, "b": 9.326, "c": 10.774}, "sites": [["Ca", "8i", 0, 0, 0.3567], ["Co", "4a", 0, 0, 0], ["Co", "8f", 0.25, 0.25, 0.25], ["Rh", "8e", 0.25, 0.25, 0], ["B", "16m", 0, 0.1539, 0.1367]], "relaxed_in": "r²SCAN", "starting_structure": "a calculated one from the Open Quantum Materials Database"}, "ground_state": {"method": "r²SCAN", "program": "our DFT code", "energy_above_hull_meV_per_atom": 51, "magnetic_order": "none"}, "run_times": {"this_property": ["Our DFT code, r²SCAN single point with Bader charges (11 atoms, 768 k-points): 59 s on 4 vCPUs (Intel Xeon)."]}}